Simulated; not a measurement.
{"formula": "FeNi3", "space_group": "Pm-3m", "property": "Bader charges", "method": {"name": "r²SCAN, with Bader's analysis of the density", "program": "our DFT code", "known_error": "In our tests on over 100 crystals, our DFT code's and VASP's mean charges of an element differed by 0.01 e in the median, and by about 0.3 e at most, in perchlorates, where our DFT code's match a calculation with all the electrons."}, "notes": ["A Bader charge is not an oxidation state: in a salt it's usually smaller, and in an alloy it also counts how the atoms share the space.", "Our own script averages the atoms' charges, and gives any maximum of the density on a bond between two like atoms of a non-metal or metalloid to those atoms.", "Electrons between the atoms, as in an electride, count as an atom's unless the density has a maximum there.", "The remaining notes are on the crystal's structure and ground state.", "r²SCAN can give a metal moments that are too large, or that the real one lacks, and can choose the wrong order."], "structure": {"cell": {"a": 3.514}, "sites": [["Fe", "1a", 0, 0, 0], ["Ni", "3c", 0, 0.5, 0.5]], "relaxed_in": "r²SCAN", "starting_structure": "a measured one from the Crystallography Open Database"}, "values": {"mean_charges_e": {"Fe": 0.52, "Ni": -0.17}, "mean_basin_volumes_Å3": {"Fe": 10.1, "Ni": 11.1}}, "ground_state": {"method": "r²SCAN", "program": "our DFT code", "energy_above_hull_meV_per_atom": 0, "magnetic_order": "ferromagnetic"}, "run_times": {"this_property": ["Our DFT code, r²SCAN single point with Bader charges (4 atoms, 5,324 k-points, spin-polarised): 22 s on 4 vCPUs (AMD EPYC)."]}}